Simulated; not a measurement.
{"formula": "ScPt4Al3", "space_group": "R-3m", "property": "plasma frequency and Fermi velocity", "method": {"name": "r²SCAN", "program": "The DFT code and BoltzTraP2 26.3.1", "known_error": "In our tests on 28 metals, its plasma frequencies missed the measured ones by 13% in the median and were mostly too high, most of all in the magnets Fe and FeSn, at 1.7 and 2.6 times the measured."}, "notes": ["BoltzTraP2 interpolated the bands from 512 irreducible k-points. The sums over the Fermi surface are at 300 K, without spin–orbit coupling. The plasma frequency is Drude's, unscreened. All electrons are taken to have one mean free path λ, which isn't calculated. Correlations that make electrons heavier are left out."], "values": {"plasma_frequency_eV": 5.4, "rms_fermi_velocity_1e5_m_per_s": 8.23, "resistivity_times_mean_free_path_1e-16_ohm_m2": 14.4, "lowest_plasma_frequency_eV": 4.64, "highest_plasma_frequency_eV": 5.75, "resistivity_times_mean_free_path_along_best_axis_1e-16_ohm_m2": 12.8, "resistivity_times_mean_free_path_along_worst_axis_1e-16_ohm_m2": 19.2}, "structure": {"cell": {"a": 4.276, "c": 23.724}, "sites": [["Sc", "3a", 0, 0, 0], ["Pt", "6c", 0, 0, 0.1321], ["Pt", "6c", 0, 0, 0.3966], ["Al", "3b", 0, 0, 0.5], ["Al", "6c", 0, 0, 0.2495]], "relaxed_in": "r²SCAN", "starting_structure": "a calculated one from the Alexandria database"}, "ground_state": {"method": "r²SCAN", "program": "dft", "energy_above_hull_meV_per_atom": 90, "magnetic_order": "none"}, "notes_on_the_results": {"notes": ["The plasma frequency is 5.75 eV in the ab plane and 4.64 along c, with a root mean square of 5.40. On their own k-mesh, these sums have 0.26 states per eV and atom at the Fermi level.", "The resistivity times λ is 12.8 × 10⁻¹⁶ Ω m² in the ab plane and 19.2 along c, with a harmonic mean of 14.4."]}, "run_times": {"this_property": ["r²SCAN single point with band energies (8 atoms, 392 k-points, bands at 80 k-points): 10 s on 4 vCPUs (AMD EPYC).", "r²SCAN single point with band energies, 4 runs (8 atoms, 392 k-points): from 10 s (bands at 512 k-points) to 17 s (bands at 208 k-points) on 16 vCPUs (AMD EPYC), summing to 50 s.", "BoltzTraP2, band interpolation and Boltzmann transport, 3 runs (8 atoms, 5 bands): from 10 s (512 irreducible k-points) to 14 s (208 irreducible k-points) on 4 vCPUs (AMD EPYC), summing to 37 s.", "Together these used 16 vCPU-minutes."]}}